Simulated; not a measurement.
{"formula": "SmBi2O4Br", "space_group": "P4/mmm", "property": "lattice thermal conductivity", "of": {"temperature_K": 600}, "method": {"name": "the phonons' Boltzmann equation with three-phonon, four-phonon and isotope scattering, and wave-like tunnelling between branches, on forces from r²SCAN", "program": "Our DFT code, phono3py 4.13 and FourPhonon 1.3, with our own scripts for the force constants", "known_error": "In our test of r²SCAN near 300 K on 7 crystals with such strongly damped phonons, it was typically a factor of 1.4 from the measured value, and mostly too low."}, "notes": ["The conductivity is a mean over directions, for the perfect lattice as it is at 0 K, whether or not that survives to this temperature.", "The force constants were fitted to the forces in 90 randomly displaced supercells, with Born charges found by perturbation theory in our DFT code with r²SCAN.", "The strongest bonds set the cubic forces' share, which says little of a loosely held atom.", "The carriers' medians are weighted by the heat that each mode carries, and that of the free path needn't be the product of the other two. These medians follow whichever modes still carry the heat, so more scattering can raise them.", "The carriers' speed along a direction is only its part that way, and the figures that name no direction are of the mean.", "Branches are counted from the lowest at each wavevector.", "The phonons' mesh has 1,125 wavevectors, and a listed mode's share of the heat is that of all its equivalent wavevectors together. The modes nearest Γ also stand for the longer waves that the mesh misses, so their shares, and those of the lowest frequencies, depend on the mesh. The four-phonon rates are sampled at random, so the lifetime and share of a mode that is scattered mostly that way can be far off.", "Tunnelling between branches is in the conductivity, and is left out of the shares of the heat and of the medians.", "The grains' walls are taken to scatter every phonon. The values by axis within one grain have the bulk crystal's tunnelling.", "The 4f levels of Sm, which scatter phonons and hold heat in a real crystal, are left out.", "Wavevectors q are in the reciprocal axes of the conventional cell.", "The vibrations are calculated without spin–orbit coupling, which can shift them with such heavy atoms.", "Our tests of these vibrations against measurement had no crystal with a partly filled 4f shell in the core.", "The remaining notes are on the crystal's structure and ground state.", "Sm is calculated as trivalent, with its 4f electrons held in the core, so their moment and levels are left out. Its PAW file is pslibrary's, regenerated with an added f projector that was set by agreement with VASP.", "Sm's empty 4f level may really lie below the conduction band, and narrow the gap.", "The gap in r²SCAN is typically 20 to 30% too narrow, by our tests.", "With spin–orbit coupling a gap in r²SCAN is usually too narrow, so it needn't be nearer the real one than the gap without.", "The ground state's values with spin–orbit coupling are our DFT code's without it, plus the changes that VASP finds in r²SCAN, since our DFT code can't add it with our PAW files that hold 4f electrons in the core."], "caution": "Some of these results are doubtful; see the notes after them.", "structure": {"cell": {"a": 3.919, "c": 9.304}, "sites": [["Sm", "1a", 0, 0, 0], ["Bi", "2h", 0.5, 0.5, 0.2703], ["O", "4i", 0, 0.5, 0.1538], ["Br", "1b", 0, 0, 0.5]], "relaxed_in": "r²SCAN", "starting_structure": "a measured one from the Crystallography Open Database"}, "values": {"conductivity_W_per_m_K": 3.2, "conductivity_by_axis_W_per_m_K": {"a": 4.3, "b": 4.3, "c": 0.8}, "isotopically_pure_conductivity_W_per_m_K": 3.2, "conductivity_in_100_nm_grains_W_per_m_K": 2.6, "conductivity_by_axis_within_one_100_nm_grain_W_per_m_K": {"a": 3.6, "b": 3.6, "c": 0.58}, "frequency_below_which_heat_is_carried_in_100_nm_grains_cm-1": {"50%": 62, "90%": 324}, "percent_of_heat_by_the_lowest_three_branches_in_100_nm_grains": 58, "lattice_thermal_diffusivity_mm2_per_s": 1.4, "isochoric_heat_capacity_MJ_per_m3_K": 2.23, "heat_carriers": {"median_free_path_nm": 18, "median_speed_km_per_s": 2.1, "median_lifetime_ps": 7.5, "percent_of_heat_capacity_that_carries_half_the_heat": 2.1}, "heat_carriers_along_the_best_direction": {"median_speed_km_per_s": 1.9, "median_lifetime_ps": 7.0, "percent_of_heat_capacity_that_carries_half_the_heat": 1.5}, "heat_carriers_along_the_worst_direction": {"median_speed_km_per_s": 1.6, "median_lifetime_ps": 26, "percent_of_heat_capacity_that_carries_half_the_heat": 0.1}, "frequency_below_which_heat_is_carried_cm-1": {"50%": 52, "90%": 306}, "percent_of_heat_by_frequency_cm-1": {"0 to 50": 49, "50 to 100": 28, "100 to 150": 8, "150 to 200": 2, "200 to 250": 0, "250 to 300": 3, "300 to 350": 5, "350 to 400": 3, "over 400": 2}, "percent_of_heat_by_branch": {"1": 21, "2": 27, "3": 18, "4": 3, "5": 3, "6": 2, "7 to 24": 26}, "modes_that_carry_the_most_heat": [{"branch": 3, "at": "q = (1/15, 0, 0)", "equivalent_wavevectors": 4, "frequency_cm-1": 25, "speed_km_per_s": 4.4, "lifetime_ps": 25, "percent_of_heat": 2.8}, {"branch": 2, "at": "q = (1/15, 0, 0)", "equivalent_wavevectors": 4, "frequency_cm-1": 17, "speed_km_per_s": 3.0, "lifetime_ps": 54, "percent_of_heat": 2.8}, {"branch": 1, "at": "q = (1/15, 0, 1/5)", "equivalent_wavevectors": 8, "frequency_cm-1": 20, "speed_km_per_s": 2.0, "lifetime_ps": 49, "percent_of_heat": 2.5}, {"branch": 2, "at": "q = (1/15, 0, 1/5)", "equivalent_wavevectors": 8, "frequency_cm-1": 21, "speed_km_per_s": 2.5, "lifetime_ps": 26, "percent_of_heat": 2.0}, {"branch": 2, "at": "q = (2/15, 1/15, 1/5)", "equivalent_wavevectors": 16, "frequency_cm-1": 33, "speed_km_per_s": 2.4, "lifetime_ps": 19, "percent_of_heat": 2.0}, {"branch": 3, "at": "q = (1/15, 0, 1/5)", "equivalent_wavevectors": 8, "frequency_cm-1": 30, "speed_km_per_s": 3.3, "lifetime_ps": 14, "percent_of_heat": 1.9}, {"branch": 3, "at": "q = (1/15, 1/15, 0)", "equivalent_wavevectors": 4, "frequency_cm-1": 39, "speed_km_per_s": 4.5, "lifetime_ps": 17, "percent_of_heat": 1.7}, {"branch": 3, "at": "q = (1/15, 1/15, 1/5)", "equivalent_wavevectors": 8, "frequency_cm-1": 41, "speed_km_per_s": 4.0, "lifetime_ps": 10, "percent_of_heat": 1.7}], "heat_capacity_weighted_anharmonic_linewidth_percent_of_frequency": 6.5, "cubic_forces_at_classical_thermal_displacements_percent_of_harmonic": 22, "four_phonon_percent_of_heat_carrying_phonons_scattering": 19, "tunnelling_percent_of_conductivity": 10}, "ground_state": {"method": "r²SCAN", "program": "our DFT code", "energy_above_hull_meV_per_atom": 0, "magnetic_order_without_4f_moments": "none"}, "notes_on_the_results": {"notes": ["The conductivity would be 34% higher without four-phonon scattering, and unchanged in the relaxation-time approximation.", "Our own correction for the longest sound waves, which phono3py's mesh samples poorly, gives 7% of the conductivity.", "Tunnelling isn't calculated again for the mean values without four-phonon scattering, with one isotope of each element and in grains, but is held at 0.31 W/(m K).", "By the fitted force constants, the lowest optical mode at Γ is 58 cm⁻¹, moving the atoms mostly perpendicular to c, with 97% of its kinetic energy on Bi; and the lowest mode of the waves that double the cell, at Z, is 21 cm⁻¹, moving the atoms mostly perpendicular to c, with 69% of its kinetic energy on Bi and 22% on Sm. Under 40 cm⁻¹ the fit can be off by tens of cm⁻¹, and can hide a weak instability.", "At 600 K its phonons are strongly damped. Heat then also shifts their frequencies, which is left out, and can change the value by a third or more.", "A separate calculation of its harmonic spectrum, by frozen waves, found no imaginary mode at its own wavevectors.", "The remaining notes are on the crystal's structure and ground state.", "The ground state's band edges weren't searched for again with spin–orbit coupling, so its gap with that may be too wide."]}, "run_times": {"this_property": ["Drawing of randomly displaced supercells: 1 s on 4 vCPUs (AMD EPYC).", "Our DFT code, r²SCAN single point, 64 runs: from 14 s (24 atoms, 12 k-points) to 33 s (40 atoms, 2×2×2 k-mesh) on 4 vCPUs (AMD EPYC), summing to 26 min.", "Our DFT code, r²SCAN single point, 30 runs: from 11 s (40 atoms, 10 k-points) to 31 s (40 atoms, 3×3×3 k-mesh) on 16 vCPUs (AMD EPYC), summing to 7.6 min.", "Our DFT code, r²SCAN DFPT permittivity and Born charges with their ground state (8 atoms, 100 k-points, 400-point k-mesh for the field's response in a reduced basis, 1,176-point k-mesh for the sum of the electric susceptibility): 2.0 min on 4 vCPUs (AMD EPYC).", "phono3py and FourPhonon, phonon Boltzmann transport with three-phonon scattering and randomly sampled four-phonon processes, after a fit of force constants to given forces (8 atoms, 1,125 three-phonon q-points): 2.0 min on 16 vCPUs (Intel Xeon).", "Together these used 4.4 vCPU-hours."]}}